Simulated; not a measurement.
{"formula": "Pb3CdSe4", "space_group": "R-3m", "property": "refractive index and optical absorption", "method": {"name": "r²SCAN+rVV10 by independent particles, moved to HSE06's gap, without excitons, local fields, phonons or spin–orbit coupling", "program": "dft", "known_error": "In our test on PbTe, whose gap spin–orbit coupling nearly closes, this method falsely made it a solar cell of 28% efficiency."}, "notes": ["If p, d or f levels of Pb form a band edge, spin–orbit coupling mixes them, which can shrink the spread between polarisations.", "The onsets share the error of HSE06's gap. In our tests on 56 compounds of Tl, Pb or Bi, HSE06 without spin–orbit coupling missed the measured gap by 0.5 eV on average, and was usually too wide.", "Coordinates of k are in the reciprocal axes of the conventional cell.", "The remaining notes are on the crystal's structure and ground state.", "The ground state's two gaps alone don't show whether spin–orbit coupling has inverted the bands.", "Without spin–orbit coupling, the gap in r²SCAN+rVV10 of a compound of Pb, Bi or Po can be far wider than the real one, as it is in PbTe and Bi₂Te₃.", "With spin–orbit coupling a gap in r²SCAN+rVV10 is usually too narrow, unless the bands are inverted, so it needn't be nearer the real one than the gap without."], "caution": "Some of these results are doubtful; see the notes after them.", "structure": {"cell": {"a": 4.254, "c": 41.699}, "sites": [["Pb", "3a", 0, 0, 0], ["Pb", "6c", 0, 0, 0.2466], ["Cd", "3b", 0, 0, 0.5], ["Se", "6c", 0, 0, 0.1307], ["Se", "6c", 0, 0, 0.3768]], "relaxed_in": "r²SCAN+rVV10", "starting_structure": "a calculated one from the Materials Project"}, "values": {"refractive_index_at_long_wavelengths": 3.84, "electronic_permittivity": 14.8, "refractive_index_at_589_nm": 5.34, "refractive_index_at_589_nm_by_polarisation": {"across c": 5.38, "along c": 5.25}, "birefringence_at_long_wavelengths": 0.122, "birefringence_at_589_nm": 0.133, "abbe_number": null, "onset_of_direct_absorption_at_1_per_μm_eV": 1.57, "onset_above_band_gap_eV": 0.68, "onset_of_direct_absorption_at_10_per_μm_eV": 1.96, "direct_absorption_at_589_nm_per_μm": 21, "efficiency_of_an_ideal_solar_cell_0.5_μm_thick_by_direct_absorption_percent": 19.0}, "ground_state": {"method": "r²SCAN+rVV10", "program": "dft", "energy_above_hull_meV_per_atom": 24, "magnetic_order": "none"}, "notes_on_the_results": {"notes": ["Spin–orbit coupling takes much of HSE06's gap, so this spectrum, which lacks it, may be far from the real one.", "Every transition is moved up by 0.16 eV, which makes the least direct gap 0.89 eV, as in HSE06. That is also its band gap.", "The transition across r²SCAN+rVV10's least direct gap, at the zone-boundary point k = (0, 0, 1.5), is allowed: its Kane energy 2|p|²/m is 1.08 eV, as a mean over polarisations (0.00 across c and 3.2 along c).", "Direct absorption that is under 1 per μm, but can still matter in a thick piece, begins at the least direct gap of 0.89 eV.", "Some polarisation reaches 1 per μm at 1.14 eV, and at 1.64 eV all of them do, a spread of 0.50 eV. By axis, it is first reached at 1.64 eV across c and 1.14 eV along c.", "Up to 8 eV, the mean ε₂, smoothed by 0.1 eV, has a peak of 34 at 3.2 eV.", "Light of 589 nm lies above the direct gap, so the index there is the real part of a complex one, which we haven't tested and which can change fast with the wavelength. The mean index rises by 0.1560 from 656 to 486 nm, for an Abbe number of 27.8, which doesn't count, since the crystal absorbs at or near those wavelengths.", "Sunlight (AM1.5G) offers 52.1 mA/cm² above the band gap of 0.89 eV, of which a film 500 nm thick on a mirror, with no reflection at its front, absorbs 34.8. With only the radiative loss of a perfect absorber with that gap, a film's efficiency would be 19.0%.", "Spin–orbit coupling, which is left out, narrows the least direct gap by 0.43 eV, and may move the onsets by as much. A solar cell's efficiency could be far from this one.", "Spin–orbit coupling may invert these bands, which would make this spectrum's edge false."]}, "run_times": {"this_property": ["HSE06 single point with band energies (8 atoms, 100 k-points, bands at 3 k-points): 37 s on 16 vCPUs (AMD EPYC).", "r²SCAN+rVV10 single point with independent-particle optics (8 atoms, 100 k-points, 103 bands, k·p interpolation between the k-points): 48 s on 4 vCPUs (Intel Xeon).", "r²SCAN+rVV10 single point with independent-particle optics (8 atoms, 100 k-points, 1 k-point for the optics, 13 empty bands): 27 s on 4 vCPUs (Intel Xeon).", "Together these used 15 vCPU-minutes."]}}